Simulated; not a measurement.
{"formula": "BaPd2As2", "space_group": "P4/nmm", "property": "band gap", "method": {"name": "HSE06, without phonons or spin–orbit coupling", "program": "dft", "known_error": "In our tests HSE06 closed several narrow gaps, of up to 0.3 eV, and an optical one of 0.75 eV. A zero can also be false where the real crystal has a lower symmetry."}, "caution": "The crystal's structure or ground state is in some doubt; see the notes after the results.", "structure": {"origin_choice": 2, "cell": {"a": 4.559, "c": 10.174}, "sites": [["Ba", "2c", 0.25, 0.25, 0.2516], ["Pd", "2a", 0.75, 0.25, 0], ["Pd", "2c", 0.25, 0.25, 0.6144], ["As", "2b", 0.75, 0.25, 0.5], ["As", "2c", 0.25, 0.25, 0.8753]], "relaxed_in": "r²SCAN", "starting_structure": "a calculated one from the Open Quantum Materials Database"}, "values": {"band_gap_eV": 0.0}, "measured": ["Measured on BaPd2As2 (P4/mmm): band gap 0 eV (a metal, no gap)."], "ground_state": {"method": "r²SCAN", "program": "dft", "energy_above_hull_meV_per_atom": 16, "band_gap_eV": 0.0, "magnetic_order": "none"}, "notes_on_the_results": {"notes": ["The remaining notes are on the crystal's structure and ground state.", "The crystal lies 16 meV per atom above another structure of this formula, one from the Materials Project in space group I4/mmm."]}, "run_times": {"this_property": ["HSE06 single point with band energies (10 atoms, 72 k-points, bands at 3 k-points): 39 s on 16 vCPUs (Intel Xeon)."]}}